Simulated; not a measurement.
{"film": "amorphous In–Ga oxide (In:Ga = 3:1)", "defect": "two H in an oxygen vacancy", "method": "Plane-wave PAW DFT in VASP 6.6.1, with the potentials In_d, Ga_d_GW, Zn, O and H, at 450 eV, in a periodic amorphous cell of about 72 metal atoms, made self-consistent at the one k-point (¼, ¼, ¼). Each run begins with a rough one in PBEsol, which in a charged cell gives a BRMIX warning, as it starts from neutral atoms. Every run is a single point at a structure that r²SCAN relaxed in our DFT code, in a cell that a learned potential had quenched. A defect's structure is a minimum from a search about one site. It needn't be the lowest there, nor its charge the stable one. The cell has one defect for about 100 O, and a uniform background cancels any charge. Its O are matched to the perfect film's by the least movement, which also names any vacant site, and a distance from the defect is from the nearest of that site and its H. r²SCAN and LAK are meta-GGAs, and HSE06 is a screened hybrid. A shift is a core electron's binding energy, as XPS sees it, less its element's mean in the perfect cell. An initial-state shift has no hole, and is that of the depth of r²SCAN's 1s level, for the metals too. A shift with the hole comes from the cost in total energy of taking an electron from one atom's O 1s, In 3d, Ga 2p or Zn 2p shell and out of the cell, while the valence electrons relax, without spin, and the atoms and the other core electrons are held. That cost less the 1s level's depth is set against its mean over eight O, or two atoms of that metal, drawn at random from the perfect cell, and the difference is added to the initial-state shift. A defect's cell is aligned with the perfect one on the levels of the half of the atoms that lie furthest from the defect. The atoms described are any hydroxyl's O, the nearest metal to any H on metal and, where electrons are trapped, the nearby metal or pair of metals whose spheres gain most s electrons in r²SCAN. Beside an H, those must also match the metals that hold the electrons in our DFT code. If that leaves no O or no metal, the most changed one is added, which is that within 4 Å whose 1s level the defect moves most, up or down. In, Ga and Zn count as bonded to O within 2.65, 2.35 and 2.5 Å, and to H within 2.45, 2.2 and 2.25, and H to O within 1.3.", "film's_making": "The film is modelled by 8 cubic, periodic and stoichiometric cells of 180 atoms, with no surface and no hydrogen of their own. A learned potential cooled each from a melt, at 10 K/ps from 1,900 to 700 K, at no pressure. r²SCAN relaxed the cells to zero pressure, though a cube keeps a shear stress of about 1 GPa, and aged them: it put a vacancy (neutral, and +2) or a proton at each O, or a hydride beside each metal atom, relaxed, undid that and relaxed again, and kept any form that was over 0.04 eV lower with no O–O or metal–metal bond. A wider search can still find lower ones. A sputtered or ALD film isn't made so, and its structure may differ.", "known_errors": "An initial-state shift can have the wrong sign beside a defect: in our first 450 or so defects, r²SCAN's hole added 0.4 to 1.0 eV at a hydroxyl, and took 0.3 to 1.0 eV from a metal with trapped electrons, 0.2 ± 0.1 from a hydride's metal and 0.1 ± 0.2 from an O beside a vacancy. Beside a charged defect that was alone, with no free carriers, the shifts would be roughly 0.2 eV higher for each positive charge and lower for each negative one, which can be 100% of them, and that isn't added. The few drawn atoms leave the zero of the shifts with a hole unsure by about 0.04 eV, or 8% of a shift of 0.5 eV. In five defects' cells, a cutoff of 600 eV or four k-points moved r²SCAN's shifts by at most 0.01 eV, or 2% of their mean size. Between gases, such shifts were within about 5% of those of PySCF with all electrons, though each metal had only two or three gases. No larger cell was tried, and no second code has repeated a film.", "lab_check": "Against hydroxyls' measured O 1s shifts in eight crystalline hydroxides and oxyhydroxides, r²SCAN's were 14% (0.16 eV) off on average, mostly too small, which passes our bar of 25%. LAK's and HSE06's were 12% off. In amorphous InGaZnO₄, ZnGa₂O₄ and ZnAl₂O₄, seven separations of O 1s from a metal's line, less the same in that metal's own oxide, were 92% (0.23 eV) off in r²SCAN, which misses that bar, though the sources themselves scatter by 0.1 to 0.3 eV. The shifts of metal–metal bonds in GaSe and InSe had the right sign and were 33% too small, but are too few for a test. No shift at a vacancy or a hydride was checked.", "series": "XPS shifts: pairs of H in oxygen vacancies in amorphous In–Ga oxide (In:Ga = 3:1)", "cell": {"name": "cell 6, site 172", "atoms_with_no_defect": "In54 Ga18 O108", "side_Å": 13.28, "film's_density_g/cm³": 6.51}, "charge": "+2", "hydrogen_is": "one H on metal and a hydroxyl", "metals_about_the_vacant_site_in_the_perfect_film": "In3Ga", "atoms_within_4_Å_of_the_defect_or_described_below,_by_their_numbers_in_this_cell,_xyz_in_Å": "the vacant site: 0.09 0.28 -0.01; H 179: 0.00 0.00 0.00; H 180: -0.61 -2.61 2.42; O 82: -0.72 -1.75 2.87; In 11: 0.09 -1.20 -1.49; In 26: -1.60 -0.54 1.19; Ga 63: -0.86 1.90 -1.17; O 99: -0.86 -2.48 0.15; In 17: 1.02 1.65 1.80; O 90: 1.67 -0.34 1.90; O 73: -2.32 1.21 -0.01; O 118: -0.83 0.53 -2.45; O 83: -1.63 -3.93 4.46; In 40: 1.26 -1.24 3.71; O 91: -0.35 2.90 0.40; In 2: -2.49 -1.81 4.24; O 87: -0.86 1.06 2.48; O 161: 0.72 -4.98 1.90; In 10: 0.32 -4.81 4.09; O 155: 1.76 -3.22 4.03; O 105: 2.29 2.31 0.39; In 24: 0.95 -3.80 0.07; O 113: 1.77 -0.54 -2.55; O 164: 0.71 2.70 -2.08; O 163: -3.31 -0.70 2.49; O 176: -3.87 -3.10 3.20; In 13: 3.28 -0.66 0.67; In 14: -3.15 -5.00 3.12; O 111: 2.59 -2.53 0.12; O 93: -3.43 -1.24 -0.20; O 172: 0.50 -1.48 5.72; O 144: -1.57 -2.00 -2.63; In 42: -2.10 2.82 1.60; O 153: 0.84 -3.20 -2.06; Ga 69: -3.77 0.43 -0.92; In 22: 0.73 1.14 -3.82; In 23: -2.62 -3.03 -1.01", "atoms": [{"line": "O 1s of atom 82", "is": "a hydroxyl's O", "neighbours_(and_how_many_O_each_metal_has)": "In at 2.21 Å (5 O), In at 2.24 Å (6 O), In at 2.25 Å (6 O); H at 0.970 Å", "from_the_defect_Å": 0.97, "in_the_perfect_film": "In at 2.07 Å (5 O), In at 2.09 Å (6 O), In at 2.12 Å (6 O)", "moved_from_there_Å": 0.07, "initial-state_shift_in_r²SCAN_eV": 1.42, "of_which_the_change_from_the_perfect_film_eV": 2.05, "shift_with_the_hole_eV": {"r²SCAN": 2.21, "LAK": 2.34, "HSE06": 2.23}}, {"line": "In 3d of atom 11", "is": "the nearest metal to an H on metal", "neighbours": "O at 2.09, 2.16, 2.18, 2.21 and 2.29 Å; H at 1.92 Å; nearest metal In at 3.15 Å", "from_the_defect_Å": 1.92, "in_the_perfect_film": "O at 2.09, 2.12, 2.18, 2.20, 2.24 and 2.25 Å; nearest metal Ga at 3.09 Å", "moved_from_there_Å": 0.04, "initial-state_shift_in_r²SCAN_eV": 0.16, "of_which_the_change_from_the_perfect_film_eV": 0.45, "shift_with_the_hole_eV": {"r²SCAN": 0.02, "LAK": 0.02, "HSE06": -0.01}}], "other_atoms_within_4_Å": {"columns": "the atom (and its neighbours), its distance from the defect in Å, its initial-state shift in r²SCAN, and the change in that from the perfect film, in eV", "rows": ["In 26 (6 O and 1 H, was 6 O) 2.07 0.66 0.70", "Ga 63 (5 O, was 6 O) 2.21 0.02 0.54", "O 99 (In4) 2.29 0.34 0.21", "In 17 (5 O, was 6 O) 2.45 -0.29 0.50", "O 90 (In3) 2.55 0.02 0.47", "O 73 (In2Ga2) 2.59 0.47 0.55", "O 118 (In3Ga) 2.62 -0.17 0.42", "O 83 (In4) 2.63 0.23 0.16", "In 40 (5 O) 2.66 0.47 0.64", "O 91 (In3Ga) 2.69 0.31 0.52", "In 2 (6 O) 2.73 0.25 0.39", "O 87 (In4) 2.77 0.11 0.41", "O 161 (In4) 2.77 0.35 0.08", "In 10 (5 O) 2.92 0.37 0.12", "O 155 (In3) 2.93 0.24 0.11", "O 105 (In3) 3.02 -0.49 0.24", "In 24 (6 O) 3.07 0.07 0.03", "O 113 (In4) 3.15 -0.24 0.10", "O 164 (In2Ga2) 3.25 -0.17 0.22", "O 163 (In3Ga) 3.30 0.07 0.28", "O 176 (In4) 3.39 -0.05 0.10", "In 13 (5 O) 3.40 0.09 0.11", "In 14 (5 O) 3.56 0.20 0.03", "O 111 (In3) 3.63 -0.31 0.01", "O 93 (In3Ga, was In2Ga) 3.65 0.43 0.34", "O 172 (InGa2) 3.66 0.56 0.23", "O 144 (In4) 3.66 0.05 0.14", "In 42 (6 O) 3.72 0.32 0.29", "O 153 (In4) 3.90 -0.18 0.10", "Ga 69 (4 O) 3.90 0.18 0.24", "In 22 (6 O) 3.96 -0.02 0.14", "In 23 (5 O) 4.00 0.32 0.14"]}, "initial-state_shifts_in_r²SCAN_of_the_cell's_106_O_other_than_a_hydroxyl's": {"mean_change_from_the_perfect_film_of_the_19_within_4_Å_eV": 0.25, "greatest_eV": {"here": 0.93, "at_the_same_sites_in_the_perfect_film": 0.85}, "number_over_+0.8_eV": {"here": 3, "at_the_same_sites_in_the_perfect_film": 3}}, "rough_addition_to_the_shifts_beside_the_defect_if_it_were_alone,_with_no_background_or_free_carriers,_as_a_point_charge_in_the_film's_calculated_static_permittivity_eV": 0.34, "mean_seconds_for_one_hole_on_16_vCPUs,_with_the_last_two_starting_from_r²SCAN's_orbitals": {"the start in PBEsol": 318, "r²SCAN": 466, "LAK": 709, "HSE06": 3124}, "run_times": ["r²SCAN ground state, with core levels and field gradients, in VASP, 2 runs (180 to 181 atoms): 564 to 853 s each on 16 vCPUs (AMD EPYC, Intel Xeon).", "single points with a core hole in r²SCAN, then LAK, then HSE06, in VASP, 2 runs (181 atoms): 3,982 to 5,257 s each on 16 vCPUs (AMD EPYC).", "LAK ground state, with core levels and field gradients, in VASP (181 atoms): 1,152 s on 16 vCPUs (AMD EPYC).", "HSE06 ground state, with core levels and field gradients, in VASP (181 atoms): 3,082 s on 16 vCPUs (AMD EPYC)."]}